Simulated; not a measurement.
{"material": "amorphous Si₀.₉Be₀.₁O₁.₁₆N₀.₅ on GaN", "family": "amorphous insulators on GaN and silicon carbide", "design": {"channel": "GaN", "host": "Si", "guest": "Be", "share": 0.1, "nitrogen": 0.3}, "what": "one cell of amorphous Si₀.₉Be₀.₁O₁.₁₆N₀.₅", "formula": "Be5N24O55Si43", "method": "Quenched from the melt with the learned potential PET-MAD, which also gave the vibrations, and relaxed with its cell in r²SCAN (our DFT code). The gap with vibrations is from one snapshot, so its difference from the gap at rest is noisy. A gap is at Γ. It passes over one filled level for every 20 anions, and up to as many empty ones that are spread over fewer than ten atoms. The optical permittivity is from r²SCAN in VASP.", "check_against_measurements": {"summary": "Barriers for holes were compared with 18 photoemission values from three groups, mostly of simple oxides on GaN. A change of insulator within one group's values was 0.63 eV off, against 1.03 eV for predicting no change, but among the metal oxides alone it was hardly better than predicting no change. Barriers for electrons failed the same check (1.6 eV off, no better than no change), and oxynitrides, the interface's own dipole and the other properties are unchecked.", "properties": {"barrier for holes": {"bar": "missed, with an error in a change of 0.63 eV, where 0.5 was allowed and predicting no change gives 1.03", "least_change_taken_as_resolved": "0.65 eV"}}, "failed": {"barrier for electrons": "an error in a change of 1.63 eV, against a bar of 0.50 and 1.60 for predicting no change"}}, "known_limit": "Against 12 measured cases on GaN and SiC, ten of this method's conduction edges were within about 0.8 eV, as often high as low. MgO's was about 3 eV too low, and that of an oxide of Al and Ti 1.5 eV too high. So a change in the barrier for electrons between insulators was no better than predicting none.", "caveats": ["By our own rule, a cell is partly crystallised if its cations' strongest Bragg peak is over half a perfect crystal's. Glassy ones have 0.15 to 0.4 of it, and some lie between.", "The hybrid's gaps of these glasses can miss those of real films by about 2 eV either way. Silica's is 9.9 eV against a measured 8.9 (Afanas'ev and Stesmans, 2000), and MgO's barriers on GaN are 2.3 eV for holes and 0.1 for electrons, against a measured 1.2 and 2.8 (Supardan and colleagues, 2019)."], "quench_ps": 13.8, "partly_crystallised": false, "density_g_cm3": 2.472, "optical_permittivity_zz": 2.681, "gap_ev": {"r2scan": 4.077, "hse06": 5.05, "dielectric_dependent_pbe0": 6.965, "dielectric_dependent_pbe0_with_vibrations": 6.737}, "cations": {"Be": {"anions_around": 3.2, "median_bond_angstrom": 1.625}, "Si": {"anions_around": 4.0, "median_bond_angstrom": 1.663}}, "largest_force_left_ev_angstrom": 0.029, "structure_from_learned_potential": {"lattice_angstrom": [[11.896, 0.0, 0.0], [0.0, 11.896, 0.0], [0.0, 0.0, 11.896]], "sites_fractional": [["Si", 0.4174, 0.1093, 0.1168], ["O", 0.1053, 0.6761, 0.7748], ["Si", 0.7476, 0.7132, 0.8197], ["O", 0.0057, 0.8666, 0.1022], ["O", 0.6364, 0.3492, 0.2141], ["O", 0.6183, 0.8093, 0.1538], ["Be", 0.9148, 0.3559, 0.3889], ["O", 0.1266, 0.2941, 0.7873], ["N", 0.1388, 0.5821, 0.4519], ["O", 0.9543, 0.5912, 0.6422], ["Si", 0.1232, 0.2468, 0.3477], ["Si", 0.2953, 0.7285, 0.311], ["O", 0.8848, 0.6526, 0.842], ["N", 0.2826, 0.4531, 0.7894], ["Si", 0.4033, 0.8581, 0.7142], ["Si", 0.8322, 0.7414, 0.4641], ["Si", 0.9058, 0.525, 0.9319], ["O", 0.9967, 0.5685, 0.0182], ["O", 0.29, 0.6776, 0.8583], ["O", 0.8036, 0.388, 0.345], ["Si", 0.5645, 0.6485, 0.7934], ["Si", 0.0919, 0.4561, 0.5014], ["N", 0.615, 0.9571, 0.9578], ["Si", 0.5911, 0.4787, 0.2293], ["N", 0.497, 0.9986, 0.1684], ["N", 0.4186, 0.2716, 0.7588], ["O", 0.4769, 0.7534, 0.7597], ["O", 0.4347, 0.8963, 0.5886], ["Si", 0.0295, 0.2964, 0.8823], ["N", 0.6815, 0.6524, 0.7157], ["N", 0.9794, 0.2448, 0.336], ["Si", 0.7163, 0.2935, 0.3073], ["N", 0.7686, 0.7509, 0.3349], ["O", 0.9058, 0.0152, 0.6744], ["O", 0.9519, 0.4465, 0.4847], ["Si", 0.4593, 0.2141, 0.8845], ["O", 0.9695, 0.7424, 0.4421], ["N", 0.4239, 0.252, 0.1407], ["N", 0.4134, 0.1015, 0.9717], ["O", 0.0825, 0.4655, 0.1862], ["O", 0.6636, 0.2038, 0.6466], ["Si", 0.5961, 0.2055, 0.5303], ["Si", 0.6952, 0.853, 0.2643], ["O", 0.262, 0.3015, 0.6113], ["O", 0.5942, 0.9022, 0.3418], ["Si", 0.5559, 0.9005, 0.0761], ["Si", 0.1583, 0.3756, 0.1191], ["Si", 0.0598, 0.6733, 0.3665], ["N", 0.4832, 0.4912, 0.1372], ["Be", 0.3369, 0.7974, 0.0589], ["Be", 0.2801, 0.064, 0.3459], ["Si", 0.1236, 0.9033, 0.0364], ["O", 0.664, 0.2375, 0.4177], ["O", 0.3648, 0.6753, 0.0626], ["O", 0.1271, 0.0397, 0.0267], ["O", 0.3869, 0.8187, 0.2626], ["O", 0.8981, 0.2395, 0.7053], ["O", 0.9582, 0.8053, 0.6969], ["Si", 0.2797, 0.6009, 0.5056], ["O", 0.2946, 0.6256, 0.6389], ["O", 0.3164, 0.1062, 0.2203], ["Si", 0.8595, 0.8941, 0.6692], ["Si", 0.1957, 0.7686, 0.8212], ["O", 0.7248, 0.313, 0.82], ["O", 0.138, 0.3503, 0.4354], ["O", 0.1292, 0.8457, 0.91], ["Si", 0.8695, 0.8589, 0.0969], ["Si", 0.4192, 0.3775, 0.0727], ["N", 0.0917, 0.2922, 0.0185], ["Si", 0.7193, 0.6303, 0.0462], ["Si", 0.444, 0.3972, 0.4314], ["N", 0.2869, 0.4418, 0.085], ["O", 0.5589, 0.0746, 0.516], ["O", 0.9581, 0.6239, 0.2625], ["O", 0.782, 0.5212, 0.9868], ["Si", 0.198, 0.373, 0.7082], ["O", 0.2329, 0.8587, 0.0983], ["Si", 0.3554, 0.5639, 0.1339], ["O", 0.779, 0.1895, 0.2387], ["Si", 0.3823, 0.2422, 0.6243], ["Si", 0.8636, 0.5206, 0.5721], ["N", 0.4607, 0.3461, 0.942], ["Si", 0.4783, 0.9848, 0.9141], ["Si", 0.4354, 0.0179, 0.5252], ["O", 0.9636, 0.1233, 0.1305], ["O", 0.802, 0.4336, 0.6512], ["Si", 0.8139, 0.6566, 0.234], ["O", 0.3233, 0.7133, 0.4437], ["Si", 0.6881, 0.1857, 0.7812], ["Be", 0.013, 0.5573, 0.1439], ["O", 0.1559, 0.7492, 0.3047], ["Si", 0.4168, 0.4064, 0.8183], ["N", 0.189, 0.2818, 0.225], ["Si", 0.8403, 0.3486, 0.7546], ["O", 0.8024, 0.84, 0.5538], ["O", 0.8348, 0.921, 0.9823], ["N", 0.6526, 0.6911, 0.9301], ["O", 0.2672, 0.845, 0.732], ["Si", 0.7438, 0.9687, 0.893], ["O", 0.4385, 0.8723, 0.0], ["O", 0.3549, 0.4894, 0.4808], ["Si", 0.3301, 0.5852, 0.7659], ["O", 0.5734, 0.1519, 0.8485], ["O", 0.3132, 0.6044, 0.2579], ["O", 0.1178, 0.4526, 0.6328], ["N", 0.935, 0.4107, 0.8518], ["Si", 0.4641, 0.9316, 0.2972], ["N", 0.3863, 0.9987, 0.3938], ["O", 0.3751, 0.3131, 0.3481], ["N", 0.4685, 0.5411, 0.7921], ["Be", 0.9028, 0.1191, 0.7706], ["O", 0.4402, 0.9669, 0.7887], ["O", 0.3645, 0.109, 0.5996], ["Si", 0.9114, 0.1843, 0.2338], ["O", 0.5408, 0.4695, 0.3617], ["O", 0.7716, 0.8564, 0.7899], ["O", 0.1841, 0.1338, 0.3894], ["N", 0.4837, 0.3006, 0.5352], ["Si", 0.0436, 0.148, 0.0152], ["O", 0.7975, 0.9238, 0.2005], ["N", 0.8239, 0.7205, 0.1037], ["Si", 0.3239, 0.2489, 0.2417], ["Si", 0.9788, 0.6809, 0.7368], ["N", 0.7718, 0.0826, 0.8231], ["O", 0.7985, 0.6114, 0.4967], ["N", 0.9786, 0.1627, 0.8923], ["N", 0.6971, 0.576, 0.1889]]}, "structure_after_r2scan": {"lattice_angstrom": [[11.854, -0.295, 0.099], [-0.295, 11.743, 0.008], [0.099, 0.008, 11.922]], "sites_fractional": [["Si", 0.4149, 0.1082, 0.1192], ["O", 0.1069, 0.6727, 0.7792], ["Si", 0.7529, 0.7117, 0.8217], ["O", 0.0112, 0.8741, 0.1061], ["O", 0.6294, 0.3509, 0.2134], ["O", 0.6204, 0.8153, 0.1564], ["Be", 0.913, 0.3498, 0.3837], ["O", 0.1173, 0.2886, 0.7874], ["N", 0.1369, 0.5798, 0.4516], ["O", 0.9583, 0.5939, 0.638], ["Si", 0.114, 0.2352, 0.3485], ["Si", 0.3012, 0.7239, 0.3112], ["O", 0.8874, 0.652, 0.8419], ["N", 0.2808, 0.447, 0.784], ["Si", 0.4111, 0.8573, 0.7162], ["Si", 0.8376, 0.7438, 0.4631], ["Si", 0.9061, 0.5274, 0.9354], ["O", 0.9968, 0.5719, 0.0221], ["O", 0.2924, 0.6706, 0.8603], ["O", 0.8149, 0.3912, 0.323], ["Si", 0.5674, 0.6491, 0.7905], ["Si", 0.0871, 0.4501, 0.4999], ["N", 0.625, 0.9628, 0.9632], ["Si", 0.5862, 0.4809, 0.2281], ["N", 0.5004, 0.0056, 0.1712], ["N", 0.4159, 0.2664, 0.7582], ["O", 0.4825, 0.7517, 0.7567], ["O", 0.439, 0.8936, 0.5888], ["Si", 0.0217, 0.2983, 0.8847], ["N", 0.6868, 0.6538, 0.7156], ["N", 0.9689, 0.2299, 0.3391], ["Si", 0.7159, 0.2981, 0.2985], ["N", 0.7725, 0.756, 0.3359], ["O", 0.9228, 0.0196, 0.6771], ["O", 0.9459, 0.4401, 0.4852], ["Si", 0.4548, 0.2124, 0.8846], ["O", 0.9757, 0.7455, 0.4385], ["N", 0.4168, 0.2535, 0.1399], ["N", 0.4134, 0.0984, 0.9748], ["O", 0.0809, 0.4649, 0.1884], ["O", 0.6563, 0.2103, 0.6454], ["Si", 0.5933, 0.2129, 0.527], ["Si", 0.6987, 0.8574, 0.2663], ["O", 0.2563, 0.2904, 0.612], ["O", 0.598, 0.9086, 0.3428], ["Si", 0.5592, 0.9063, 0.0801], ["Si", 0.1532, 0.3734, 0.1213], ["Si", 0.0621, 0.6714, 0.3651], ["N", 0.4824, 0.4968, 0.1331], ["Be", 0.3378, 0.8078, 0.0669], ["Be", 0.2753, 0.0561, 0.3474], ["Si", 0.1302, 0.9111, 0.038], ["O", 0.668, 0.2516, 0.4181], ["O", 0.3463, 0.6808, 0.0711], ["O", 0.1257, 0.0474, 0.0155], ["O", 0.3946, 0.8163, 0.2587], ["O", 0.8963, 0.2453, 0.7028], ["O", 0.9692, 0.8082, 0.6979], ["Si", 0.2789, 0.6, 0.5065], ["O", 0.2954, 0.6266, 0.6391], ["O", 0.3118, 0.1004, 0.2225], ["Si", 0.8723, 0.8959, 0.6714], ["Si", 0.2019, 0.7637, 0.8282], ["O", 0.7232, 0.3094, 0.8235], ["O", 0.1293, 0.3433, 0.4338], ["O", 0.1378, 0.839, 0.9192], ["Si", 0.8748, 0.8682, 0.0972], ["Si", 0.4159, 0.3792, 0.0705], ["N", 0.0837, 0.2939, 0.0186], ["Si", 0.7209, 0.6322, 0.0478], ["Si", 0.4364, 0.3962, 0.4312], ["N", 0.2848, 0.4397, 0.0856], ["O", 0.5568, 0.0793, 0.5095], ["O", 0.9572, 0.6242, 0.2617], ["O", 0.7812, 0.5214, 0.9901], ["Si", 0.1924, 0.3656, 0.7047], ["O", 0.2412, 0.8815, 0.1017], ["Si", 0.3529, 0.5644, 0.1359], ["O", 0.7687, 0.188, 0.2313], ["Si", 0.3772, 0.2364, 0.6243], ["Si", 0.8636, 0.5207, 0.571], ["N", 0.4564, 0.3467, 0.9395], ["Si", 0.493, 0.9938, 0.9136], ["Si", 0.4332, 0.0148, 0.5237], ["O", 0.9581, 0.1164, 0.1305], ["O", 0.7979, 0.4368, 0.6559], ["Si", 0.8155, 0.661, 0.2343], ["O", 0.3268, 0.7146, 0.4439], ["Si", 0.6837, 0.183, 0.7762], ["Be", 0.0132, 0.5563, 0.1466], ["O", 0.1636, 0.7451, 0.3003], ["Si", 0.4129, 0.4032, 0.8154], ["N", 0.1799, 0.2743, 0.2235], ["Si", 0.839, 0.3516, 0.756], ["O", 0.8142, 0.8411, 0.5565], ["O", 0.8443, 0.9318, 0.9823], ["N", 0.657, 0.6902, 0.9317], ["O", 0.2747, 0.8439, 0.7391], ["Si", 0.7516, 0.9702, 0.8927], ["O", 0.4454, 0.8734, 0.0026], ["O", 0.3499, 0.4869, 0.484], ["Si", 0.3314, 0.5829, 0.7634], ["O", 0.5675, 0.1458, 0.849], ["O", 0.3197, 0.5963, 0.2652], ["O", 0.1157, 0.4456, 0.63], ["N", 0.9342, 0.414, 0.8535], ["Si", 0.4678, 0.9346, 0.2987], ["N", 0.3827, 0.9937, 0.3942], ["O", 0.3654, 0.3094, 0.3492], ["N", 0.4684, 0.5396, 0.7889], ["Be", 0.9015, 0.123, 0.7662], ["O", 0.455, 0.965, 0.7902], ["O", 0.3608, 0.1009, 0.6004], ["Si", 0.9005, 0.172, 0.2339], ["O", 0.5345, 0.4721, 0.3597], ["O", 0.7838, 0.856, 0.7932], ["O", 0.1785, 0.1256, 0.389], ["N", 0.4789, 0.301, 0.5331], ["Si", 0.0352, 0.1475, 0.0133], ["O", 0.8045, 0.9325, 0.2024], ["N", 0.826, 0.7275, 0.1046], ["Si", 0.315, 0.2455, 0.2409], ["Si", 0.9835, 0.6815, 0.736], ["N", 0.7653, 0.0787, 0.808], ["O", 0.8012, 0.6098, 0.4946], ["N", 0.9646, 0.1629, 0.8951], ["N", 0.6959, 0.5794, 0.1898]]}, "run_times": ["r²SCAN and HSE06 on the channel's crystal in our DFT code (4 atoms): 11 s on 16 vCPUs (Intel Xeon).", "melt, quench and vibrations of the glass with PET-MAD, 6 runs (127 atoms): 2,268 to 2,309 s each on 4 vCPUs (AMD EPYC).", "r²SCAN relaxation of the glass in our DFT code, 6 runs (127 atoms): 237 to 465 s each on 16 vCPUs (Intel Xeon).", "levels of the glass in our DFT code, once with HSE06 and twice with dielectric-dependent PBE0, 6 runs (127 atoms): 302 to 449 s each on 16 vCPUs (Intel Xeon).", "melt and quench of the insulator on the channel with PET-MAD, 10 runs (306 atoms): 873 to 1,960 s each on 16 vCPUs (AMD EPYC, Intel Xeon).", "r²SCAN relaxation of the stack in our DFT code, 10 runs (396 atoms): 443 to 1,094 s each on 16 vCPUs (Intel Xeon)."]}